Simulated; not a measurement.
{"formula": "CaPdPtSi2", "space_group": "I-4m2", "property": "relaxed structure and formation energy", "method": {"name": "r²SCAN", "program": "dft", "known_error": "On alloys and other crystals with few anions or none in our tests, it missed measured formation enthalpies by 0.05 eV per atom and volumes by 1.5% on average. Its competing phases and elements may have used any of our builds. Put on one zero, their energies agreed within 0.13 meV per atom in nine of ten, but about one magnetic run in fifty ended in another state."}, "notes": ["A learned potential took the relaxation's first steps, and DFT finished it. No distortion of lower symmetry was looked for, except any that an order of spins or orbitals brings, so the crystal may be unstable against one.", "The values with spin–orbit coupling rest on a further run, with no atom moved. All the others leave it out.", "The hull is built from a list of measured and predicted phases of these elements, in the same method. Most of those were relaxed by a learned potential and then loosely by DFT, which in a few left the potential's cell as it was.", "In our tests the cohesive energies of 22 transition metals missed by 0.4 eV per atom on average, and a compound carries its elements' errors in proportion.", "The states at the Fermi level are averaged over about 0.1 eV.", "The formation energy is relative to fcc Ca, fcc Pd (ferromagnetic in r²SCAN, unlike the real metal; the moments lower that metal by about 10 meV per Pd atom), fcc Pt and diamond Si.", "Our list of phases has no other structure of this formula, so none was compared."], "structure": {"cell": {"a": 4.196, "c": 9.862}, "sites": [["Ca", "2a", 0, 0, 0], ["Pd", "2c", 0, 0.5, 0.25], ["Pt", "2d", 0, 0.5, 0.75], ["Si", "4e", 0, 0, 0.3779]], "relaxed_in": "r²SCAN", "before_relaxation": {"source": "a calculated one from the Alexandria database", "space_group": "I-4m2", "cell": {"a": 4.229, "c": 9.889}, "sites": [["Ca", "2a", 0, 0, 0], ["Pd", "2c", 0, 0.5, 0.25], ["Pt", "2d", 0, 0.5, 0.75], ["Si", "4e", 0, 0, 0.378]]}}, "values": {"formation_energy_eV_per_atom": -0.906, "energy_above_hull_meV_per_atom": 19, "cohesive_energy_eV_per_atom": 5.15, "band_gap_eV": 0.0, "states_at_fermi_level_per_eV_per_atom": 0.49, "unenhanced_sommerfeld_coefficient_mJ_per_K2_per_mol_of_atoms": 1.16, "density_g_per_cm3": 7.61, "volume_Å3_per_atom": 17.37, "magnetic_order": "none", "formation_energy_with_spin_orbit_eV_per_atom": -0.897, "band_gap_with_spin_orbit_eV": 0.0, "states_at_fermi_level_with_spin_orbit_per_eV_per_atom": 0.49, "dimensions_of_bonding": 3, "is_polar": false, "nearest_neighbours_Å": {"Si–Si": 2.41, "Pd–Si": 2.45, "Pt–Si": 2.45, "Ca–Si": 3.2}, "neighbours": {"Ca": "8 Si at 3.20 Å, 4 Pd at 3.24 Å and 4 Pt at 3.24 Å [2 more Si at 3.73 Å]", "Pd": "4 Si at 2.45 Å, 4 Pt at 2.97 Å and 4 Ca at 3.24 Å", "Pt": "4 Si at 2.45 Å, 4 Pd at 2.97 Å and 4 Ca at 3.24 Å", "Si": "1 Si at 2.41 Å, 2 Pd at 2.45 Å, 2 Pt at 2.45 Å and 4 Ca at 3.20 Å [1 more Ca at 3.73 Å]"}, "lowest_mixture_of_other_formulas": [{"formula": "Ca2PdPt3Si4", "space_group": "P-4m2", "share_of_atoms": 0.667, "formation_energy_eV_per_atom": -0.98, "structure_is_from": "Alexandria"}, {"formula": "CaPd2Si2", "space_group": "I4/mmm", "share_of_atoms": 0.333, "formation_energy_eV_per_atom": -0.815, "structure_is_from": "the Materials Project"}], "energy_above_that_mixture_meV_per_atom": 19}, "notes_on_the_results": {"notes": ["No lower state came from starting with parallel or opposed spins."]}, "run_times": {"relaxation_and_ground_state": ["The learned potential PET-MAD, first guess at the structure, which DFT may not use (5 atoms): 13 s on 4 vCPUs (AMD EPYC).", "r²SCAN single point, 11 runs: from 5 s (5 atoms, 392 k-points, light settings) to 27 s (10 atoms, 216 k-points, spin-polarised, light settings) on 4 vCPUs (AMD EPYC), summing to 2.0 min.", "r²SCAN single point (10 atoms, 256 k-points, spin-polarised, light settings): 13 s on 16 vCPUs (AMD EPYC).", "r²SCAN relaxation (5 atoms, 512 k-points, 5 steps): 11 s on 4 vCPUs (AMD EPYC).", "r²SCAN relaxation (5 atoms, 1,125 k-points, 5 steps): 8 s on 16 vCPUs (AMD EPYC).", "r²SCAN single point with band energies (5 atoms, 512 k-points, bands at 284 k-points): 18 s on 4 vCPUs (AMD EPYC).", "r²SCAN single point with density of states (5 atoms, 243 k-points, 1,944-point k-mesh for the density of states): 18 s on 4 vCPUs (AMD EPYC).", "r²SCAN+SOC single point with density of states (5 atoms, 243 k-points, 1,944-point k-mesh for the density of states): 14 s on 16 vCPUs (AMD EPYC).", "Together these used 21 vCPU-minutes."]}}